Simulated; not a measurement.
{"formula": "NaAg(NO2)2", "space_group": "Fdd2", "property": "lattice thermal conductivity", "of": {"temperature_K": 300}, "method": {"name": "the phonons' Boltzmann equation with three-phonon, four-phonon and isotope scattering, and wave-like tunnelling between branches, on forces from r²SCAN", "program": "The DFT code, phono3py 4.13 and FourPhonon 1.3, with our own scripts for the force constants", "known_error": "In our tests near 300 K, some in PBEsol, crystals that were too anharmonic for this method or had imaginary modes came out at 0.3 to 4 times the measured value."}, "notes": ["Wavevectors q are in the reciprocal axes of the conventional cell.", "The remaining notes are on the crystal's structure and ground state.", "r²SCAN puts Cu's and Ag's filled d levels too high, so such a compound's gap is typically 0.8 to 1.5 eV too narrow, and can close."], "caution": "Some of these results are doubtful; see the notes after them.", "values": {"conductivity_W_per_m_K": null}, "structure": {"cell": {"a": 7.506, "b": 11.03, "c": 10.603}, "sites": [["Na", "8a", 0, 0, 0], ["Ag", "8a", 0, 0, 0.4864], ["N", "8a", 0, 0, 0.2782], ["N", "8a", 0, 0, 0.7559], ["O", "16b", 0.0383, 0.4084, 0.1913], ["O", "16b", 0.0303, 0.0939, 0.2156]], "relaxed_in": "r²SCAN", "starting_structure": "a measured one from the Crystallography Open Database"}, "ground_state": {"method": "r²SCAN", "program": "dft", "energy_above_hull_meV_per_atom": 143, "magnetic_order": "none"}, "notes_on_the_results": {"notes": ["The conductivity isn't settled, since at 300 K the calculated widths of its phonons are on average 55.2% of their frequencies, counting none as over 100%, and we trust this perturbation theory only up to 8%. Without four-phonon scattering, whose calculated rates are unsure once they are so high, the mean width would be 12.5%. The fitted force constants give no imaginary phonon.", "The solution itself came to 0.78 W/(m K), as a mean over directions. That and the figures below may be far off, and count as no values. In our tests, crystals that were too anharmonic mostly came out at 0.4 to 0.9 times their measured conductivities, but CuI at 4 times. The force constants were fitted to the forces in 86 randomly displaced supercells, with Born charges found by perturbation theory with r²SCAN.", "By direction, the solution came to 0.26 W/(m K) along a, 1.26 along b and 0.81 along c.", "The heat capacity is 2.25 MJ/(m³ K). In displacements as large as classical thermal motion's, the cubic forces are 18% of the harmonic ones. The strongest bonds set that figure, which says little of a loosely held atom. Over all the modes, most of which carry little heat, the phonons' widths are on average 55.2% of their frequencies, and would be 12.5% without four-phonon scattering. Four-phonon collisions make 68% of the scattering of those that carry the heat.", "Half of the heat is carried by phonons below 34 cm⁻¹, and nine tenths below 187, in a spectrum that reaches 1376 and whose widest gap runs from 351 to 835. Half is carried by free paths of over 0.67 nm, in modes that hold 1.3% of the heat capacity. Half is carried by phonons that are faster than 1.5 km/s, and half by those that live longer than 0.53 ps. These medians follow whichever modes still carry the heat, so more scattering can raise them. Those figures are of the mean over directions. In the worst one, half of the heat is carried by modes that hold 0.44% of the heat capacity, and the carriers' velocities have a median component that way of 1.00 km/s, and their lifetimes a median of 0.58 ps. In the best, those are 0.39%, 1.3 km/s and 0.66 ps.", "By frequency, in steps of 25 cm⁻¹ from zero, the shares of the heat are 31, 35, 10, 4, 2, 2, 4, 3 and 5%, with 4% above 225. By branch, counted from the lowest at each wavevector, the first 6 carry 16, 19, 22, 8, 5 and 4%, and the other 42 together 27%.", "These are the 8 modes with the largest shares of the heat on this mesh of 500 wavevectors, each with its number of equivalent wavevectors, its frequency, speed and lifetime, and their joint share: branch 3 at q = (0, 1/5, 0), ×2, 21 cm⁻¹, 3.1 km/s, 5.1 ps, 7.5%; branch 3 at q = (1/5, 0, 1/5), ×4, 34 cm⁻¹, 4.1 km/s, 0.69 ps, 4.2%; branch 2 at q = (0, 0, 1/5), ×2, 10 cm⁻¹, 1.6 km/s, 6.8 ps, 2.9%; branch 2 at q = (0, 1/5, 1/5), ×4, 21 cm⁻¹, 2.3 km/s, 1.9 ps, 2.8%; branch 3 at q = (0, 0, 1/5), ×2, 32 cm⁻¹, 4.9 km/s, 0.63 ps, 2.4%; branch 2 at q = (0, 1/5, 0), ×2, 11 cm⁻¹, 1.7 km/s, 4.4 ps, 2.0%; branch 4 at q = (1/5, 1/5, 1/5), ×8, 38 cm⁻¹, 2.0 km/s, 0.66 ps, 1.6%; branch 3 at q = (1/5, 1/5, 0), ×4, 30 cm⁻¹, 2.2 km/s, 0.78 ps, 1.4%. The modes nearest Γ also stand for the longer waves that the mesh misses, so their shares, and those of the lowest frequencies, depend on the mesh. The four-phonon rates are sampled at random, so the lifetime and share of a mode that is scattered mostly that way can be far off.", "It would be 33% higher without four-phonon scattering, the same with one isotope of each element, and the same by relaxation times. Tunnelling between modes gives 91% of it, or 0.70 W/(m K), which is left out of the shares of the heat above. In grains of 100 nm, whose walls scatter every phonon, it is 0.77 W/(m K), or 99% as much. That includes 0.70 W/(m K) of tunnelling, which was calculated again with the walls' scattering added to the modes' widths. Of the heat in those grains, tunnelling aside, half is carried below 35 cm⁻¹ and nine tenths below 194, and the lowest three branches carry 55%. With tunnelling, the conductivity within such a grain is 0.26 W/(m K) along a, 1.26 along b and 0.81 along c. Tunnelling isn't calculated again for the mean values without four-phonon scattering and with one isotope of each element, but is held at 0.70 W/(m K).", "By the fitted force constants, the lowest optical mode at Γ is 35 cm⁻¹, moving the atoms mostly along a, with 97% of its kinetic energy on Ag; and the lowest mode of the waves that double the cell, at the zone-boundary point q = (0, 0, 1), is 28 cm⁻¹, moving the atoms mostly along a, with 90% of its kinetic energy on Ag. Under 40 cm⁻¹ the fit can be off by tens of cm⁻¹, and can hide a weak instability. A mode can be low because its atoms are heavy, so these shares needn't show which atom is held most loosely.", "At 300 K its phonons are strongly damped. Heat then also shifts their frequencies, which is left out, and can change the value by a third or more. The widths and the four-phonon share may be too high, and the conductivity too low, since the crystal has stiff bonds, with phonons up to 1376 cm⁻¹, and where such bonds swing, as in a molecular ion, this method can overstate four-phonon scattering.", "A separate calculation of its harmonic spectrum, by frozen waves, found no imaginary mode at its own wavevectors."]}, "run_times": {"this_property": ["Drawing of randomly displaced supercells: 2 s on 4 vCPUs (AMD EPYC).", "r²SCAN single point, 54 runs: from 6 s to 17 s (both of those: 80 atoms, 4 k-points) on 16 vCPUs, summing to 8.2 min.", "r²SCAN single point, 36 runs: from 13 s (64 atoms, 2 k-points) to 25 s (48 atoms, 2×2×2 k-mesh) on 4 vCPUs (AMD EPYC), summing to 11 min.", "r²SCAN DFPT permittivity and Born charges with their ground state (16 atoms, 72 k-points, further k-points of its own for the field's response): 13 s on 16 vCPUs (AMD EPYC).", "phono3py and FourPhonon, phonon Boltzmann transport with three-phonon scattering and randomly sampled four-phonon processes, after a fit of force constants to given forces (16 atoms, 500 three-phonon q-points): 6.4 min on 16 vCPUs (AMD EPYC).", "Together these used 4.7 vCPU-hours."]}}